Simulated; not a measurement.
{"formula": "Y2Zn16Al", "space_group": "R3m", "property": "Bader charges", "method": {"name": "r²SCAN, with Bader's analysis of the density", "program": "our DFT code", "known_error": "In our tests on over 100 crystals, our DFT code's and VASP's mean charges of an element differed by 0.01 e in the median, and by about 0.3 e at most, in perchlorates, where our DFT code's match a calculation with all the electrons."}, "notes": ["Sites are numbered by element in the order of the structure's list, and are given only where an element's atoms differ by 0.05 e or more.", "A Bader charge is not an oxidation state: in a salt it's usually smaller, and in an alloy it also counts how the atoms share the space.", "Our own script averages the atoms' charges, and gives any maximum of the density on a bond between two like atoms of a non-metal or metalloid to those atoms.", "Electrons between the atoms, as in an electride, count as an atom's unless the density has a maximum there."], "structure": {"cell": {"a": 8.877, "c": 12.961}, "sites": [["Y", "3a", 0, 0, 0], ["Y", "3a", 0, 0, 0.329], ["Zn", "3a", 0, 0, 0.5631], ["Zn", "9b", 0.1621, 0.8379, 0.1515], ["Zn", "9b", 0.1654, 0.8346, 0.4978], ["Zn", "9b", 0.1711, 0.8289, 0.8446], ["Zn", "18c", 0.0362, 0.3695, 0.331], ["Al", "3a", 0, 0, 0.7613]], "relaxed_in": "r²SCAN", "starting_structure": "a calculated one from the Alexandria database"}, "values": {"mean_charges_e": {"Y": 1.61, "Zn": -0.24, "Al": 0.54}, "charges_of_unlike_sites_e": {"Zn1": -0.32, "Zn2": -0.23, "Zn3": -0.22, "Zn4": -0.27, "Zn5": -0.21}, "mean_basin_volumes_Å3": {"Y": 16.4, "Zn": 15.5, "Al": 13.9}}, "ground_state": {"method": "r²SCAN", "program": "our DFT code", "energy_above_hull_meV_per_atom": 0, "magnetic_order": "none"}, "run_times": {"this_property": ["Our DFT code, r²SCAN single point with Bader charges (19 atoms, 400 k-points): 32 s on 16 vCPUs (AMD EPYC)."]}}